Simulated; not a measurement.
{"formula": "La3ZnGe", "space_group": "P-1", "property": "electric field gradients and quadrupole couplings", "method": {"name": "r²SCAN", "program": "dft", "known_error": "In our tests on 74 crystals, none a known magnet or with a U, 83 quadrupole couplings lay typically 10% from the measured ones, but small ones can be far off, and in four salts with nearly degenerate d orbitals Fe's Mössbauer splittings were mostly 1.6 to 3 times too large."}, "notes": ["The gradients are for atoms at rest. Vzz is the tensor's principal value of largest size. A coupling is the size of eQVzz/h, for the isotope's tabulated quadrupole moment Q (Stone, IAEA, INDC(NDS)-0833, 2021). A site's number counts its element's sites in the structure's order.", "The gradients are those of the magnetic state, whose order, uneven filling of the orbitals or slight distortion can give a site a gradient or an asymmetry that the structure's symmetry forbids. Where it makes a site's atoms differ, the largest is given. An NQR line leaves out the hyperfine field of that order, which would split it.", "The remaining notes are on the crystal's structure and ground state.", "r²SCAN can give a metal moments that are too large, or that the real one lacks, and can choose the wrong order."], "caution": "Some of these results are doubtful; see the notes after them.", "values": {"sites": {"La1": {"Vzz_1e21_V_per_m2": 13.3, "asymmetry": 0.46, "Vzz_axis": "towards a neighbouring La", "isotope": "139La", "quadrupole_coupling_size_MHz": 66.1, "highest_NQR_line_MHz": 13.9}, "La2": {"Vzz_1e21_V_per_m2": 5.47, "asymmetry": 0.52, "Vzz_axis": "towards a neighbouring Ge", "isotope": "139La", "quadrupole_coupling_size_MHz": 27.3, "highest_NQR_line_MHz": 5.68}, "La3": {"Vzz_1e21_V_per_m2": 14.5, "asymmetry": 0.63, "Vzz_axis": "towards a neighbouring La", "isotope": "139La", "quadrupole_coupling_size_MHz": 72.3, "highest_NQR_line_MHz": 14.8}, "Zn": {"Vzz_1e21_V_per_m2": -3.9, "asymmetry": 0.43, "isotope": "67Zn", "quadrupole_coupling_size_MHz": 11.5, "highest_NQR_line_MHz": 3.33}, "Ge": {"Vzz_1e21_V_per_m2": -2.93, "asymmetry": 0.26, "isotope": "73Ge", "quadrupole_coupling_size_MHz": 13.9, "highest_NQR_line_MHz": 2.3}}}, "structure": {"cell": {"a": 4.251, "b": 8.103, "c": 8.956, "alpha": 87.05, "beta": 88.79, "gamma": 76.25}, "sites": [["La", "2i", 0.0396, 0.4148, 0.1661], ["La", "2i", 0.2352, 0.019, 0.8234], ["La", "2i", 0.3544, 0.6965, 0.428], ["Zn", "2i", 0.2323, 0.0782, 0.4305], ["Ge", "2i", 0.3926, 0.7189, 0.0728]], "relaxed_in": "r²SCAN", "starting_structure": "a calculated one from the Alexandria database"}, "ground_state": {"method": "r²SCAN", "program": "dft", "energy_above_hull_meV_per_atom": 88, "magnetic_order": "ferromagnetic", "kind_of_order_is_decided_in_this_method": false}, "notes_on_the_results": {"notes": ["At Zn and Ge, a coarser mesh of k-points may change the gradient by up to a quarter, or by 0.04 × 10²¹ V/m² where it is small.", "The remaining notes are on the crystal's structure and ground state.", "The magnetic order is undecided, since the lowest states are too close to rank with confidence."]}, "run_times": {"this_property": ["r²SCAN single point with electric field gradients, 2 runs (10 atoms, spin-polarised): 2.3 min (720 k-points) and 4.1 min (1,400 k-points) on 16 vCPUs (AMD EPYC)."]}}